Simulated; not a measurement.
{"formula": "Ag2HgSnSe2S2", "space_group": "C2", "property": "Seebeck coefficient against doping and temperature", "of": {"carriers": "electrons"}, "method": {"name": "Boltzmann equation at a constant relaxation time, on r²SCAN's bands with spin–orbit coupling and without rVV10", "program": "The DFT code and BoltzTraP2 26.3.1", "known_error": "In our tests on 18 doped crystals with gaps under 1 eV in r²SCAN, it missed 76 measured coefficients by 24 μV/K in the median, and nine in ten by under 100."}, "notes": ["BoltzTraP2 interpolated the bands from 409 k-points that symmetry leaves distinct, and misses further points near the edges by about 1 meV.", "The undoped values hang on the gap, and the coefficient above all on the assumption that electrons and holes have the same relaxation time. At 300 K they hold only for a perfect crystal, since a real one's defects can outnumber so few carriers.", "Each mass is that of one parabolic band with as many electrons and the same conductivity or Seebeck coefficient. Those are of the electrons alone, and count the undoped crystal's own among them.", "The values without an axis are for grains of all orientations side by side. In so low a symmetry the axes are the conductivity's principal ones, which are found anew at each doping and temperature.", "While one sign of carrier conducts, the coefficient depends on how the relaxation time changes with energy, and not on its length. The second set of values has scattering in proportion to the density of states, which in doped crystals missed measurements by more, nearly always falling short, and sometimes had the wrong sign.", "Doping only moves the Fermi level in the static crystal's bands, which is crude at 10²¹ per cm³. Phonon drag and polarons are left out, and whether the crystal can be so doped or so heated isn't calculated.", "The remaining notes are on the crystal's structure and ground state.", "r²SCAN+rVV10 puts Cu's and Ag's filled d levels too high, so such a compound's gap is typically 0.6 to 1.1 eV too narrow, and can close."], "caution": "Some of these results are doubtful; see the notes after them.", "structure": {"cell": {"a": 13.379, "b": 5.81, "c": 5.873, "beta": 115.6}, "sites": [["Ag", "4c", 0.2463, 0, 0.2898], ["Hg", "2a", 0, 0.5577, 0], ["Sn", "2b", 0, 0.0416, 0.5], ["Se", "4c", 0.1335, 0.7855, 0.8565], ["S", "4c", 0.1155, 0.2673, 0.3618]], "relaxed_in": "r²SCAN+rVV10", "starting_structure": "a calculated one from the Open Quantum Materials Database"}, "values": {"net_doping_per_cm3": [1e+18, 1e+19, 1e+20, 1e+21], "seebeck_coefficient_microvolt_per_K": {"300 K": [-174, -62, -24, null], "600 K": [-150, -117, -48, null], "900 K": [-99, -123, -76, null]}, "seebeck_coefficient_with_scattering_by_density_of_states_microvolt_per_K": {"300 K": [-113, -16, 0, null], "600 K": [-130, -48, 1, null], "900 K": [-94, -67, -2, null]}, "seebeck_coefficient_by_axis_microvolt_per_K": {"best conducting": {"300 K": [-171, -60, -23, null], "600 K": [-150, -115, -48, null], "900 K": [-97, -120, -74, null]}, "second": {"300 K": [-172, -60, -23, null], "600 K": [-146, -114, -47, null], "900 K": [-95, -118, -74, null]}, "third": {"300 K": [-181, -67, -25, null], "600 K": [-154, -125, -51, null], "900 K": [-108, -132, -79, null]}}, "conductivity_over_relaxation_time_1e18_per_ohm_m_s": {"300 K": [0.31, 2.1, 11, null], "600 K": [0.61, 2.0, 11, null], "900 K": [1.7, 2.4, 10, null]}, "conductivity_over_relaxation_time_by_axis_1e18_per_ohm_m_s": {"best conducting": {"300 K": [0.35, 2.3, 11, null], "600 K": [0.67, 2.2, 11, null], "900 K": [1.8, 2.5, 11, null]}, "second": {"300 K": [0.34, 2.3, 11, null], "600 K": [0.66, 2.1, 11, null], "900 K": [1.8, 2.5, 10, null]}, "third": {"300 K": [0.23, 1.8, 11, null], "600 K": [0.5, 1.7, 10, null], "900 K": [1.5, 2.1, 10, null]}}, "undoped_seebeck_coefficient_microvolt_per_K": {"300 K": -276, "600 K": -134, "900 K": -94}, "undoped_seebeck_coefficient_with_scattering_by_density_of_states_microvolt_per_K": {"300 K": -315, "600 K": -146, "900 K": -97}, "undoped_seebeck_coefficient_by_axis_microvolt_per_K": {"best conducting": {"300 K": -286, "600 K": -135, "900 K": -92}, "second": {"300 K": -275, "600 K": -130, "900 K": -90}, "third": {"300 K": -262, "600 K": -136, "900 K": -103}}, "undoped_conductivity_over_relaxation_time_1e18_per_ohm_m_s": {"300 K": 0.027, "600 K": 0.51, "900 K": 1.6}, "undoped_conductivity_over_relaxation_time_by_axis_1e18_per_ohm_m_s": {"best conducting": {"300 K": 0.03, "600 K": 0.56, "900 K": 1.8}, "second": {"300 K": 0.03, "600 K": 0.55, "900 K": 1.7}, "third": {"300 K": 0.02, "600 K": 0.42, "900 K": 1.4}}, "undoped_carriers_of_each_sign_per_cm3": {"300 K": 7.4e+16, "600 K": 1.9e+18, "900 K": 8e+18}, "fermi_level_above_the_conduction_band_bottom_eV": {"300 K": [0.03, 0.17, 0.5, null], "600 K": [0.03, 0.15, 0.48, null], "900 K": [0.09, 0.14, 0.46, null]}, "conductivity_mass_in_electron_masses": {"300 K": [0.092, 0.13, 0.26, null], "600 K": [0.12, 0.14, 0.26, null], "900 K": [0.16, 0.17, 0.27, null]}, "seebeck_mass_in_electron_masses": {"300 K": [0.077, 0.098, 0.17, null], "600 K": [0.091, 0.1, 0.18, null], "900 K": [0.11, 0.12, 0.19, null]}, "highest_power_factor_over_relaxation_time_1e10_W_per_m_K2_s": {"300 K": 0.97, "600 K": 2.8, "900 K": 6.1}, "doping_at_that_power_factor_per_cm3": {"300 K": 2e+18, "600 K": 1e+19, "900 K": 1e+20}, "seebeck_coefficient_at_that_power_factor_microvolt_per_K": {"300 K": -132, "600 K": -105, "900 K": -73}, "with_a_coefficient_of_at_least_100_microvolt_per_K": {"highest_power_factor_over_relaxation_time_1e10_W_per_m_K2_s": {"900 K": 5.4}, "doping_at_that_power_factor_per_cm3": {"900 K": 4e+19}, "seebeck_coefficient_at_that_power_factor_microvolt_per_K": {"900 K": -100}}, "gap_of_these_bands_eV": 0.21}, "ground_state": {"method": "r²SCAN+rVV10", "program": "dft", "energy_above_hull_meV_per_atom": 29, "magnetic_order": "none"}, "notes_on_the_results": {"notes": ["The undoped crystal's own electrons and holes change the coefficient by 10 μV/K or more up to 10¹⁸ per cm³ at 600 K and up to 10¹⁹ at 900 K, and the second set's often at heavier doping and lower temperature too. Those values hang on the gap, and on giving electrons and holes the same relaxation time. r²SCAN usually makes a gap too narrow. HSE06 gives these bands a gap of 0.74 eV.", "The bands have a gap of 0.21 eV, against a gap of 0.23 eV without spin–orbit coupling.", "Within 0.3 eV of their bottom, the conduction bands have minima at Γ (one valley).", "A null Seebeck coefficient at one doping is where the Fermi level would lie over 0.5 eV beyond the gap, which wasn't calculated.", "The highest power factor is sought among the dopings of 10¹⁷ to 10²¹ per cm³ that give the coefficient the carriers' own sign, and leave the Fermi level within 0.5 eV of the gap. At 900 K it is still rising at one of those limits. At 900 K its coefficient is under 100 μV/K in size, so the carriers' own conduction of heat would leave a poor thermoelectric."]}, "run_times": {"this_property": ["r²SCAN single point, 2 runs (8 atoms): 10 s (48 k-points) and 22 s (200 k-points) on 4 vCPUs (AMD EPYC).", "r²SCAN single point with band energies (8 atoms, 128 k-points, bands at 194 k-points): 18 s on 16 vCPUs (AMD EPYC).", "r²SCAN single point with band energies, 2 runs (8 atoms, 128 k-points, bands at 5 k-points): 17 to 18 s each on 4 vCPUs (AMD EPYC).", "r²SCAN+SOC single point with band energies, 4 runs (8 atoms, 96 k-points): from 22 s (bands at 29 k-points) to 68 s (bands at 179 k-points) on 16 vCPUs (AMD EPYC), summing to 2.9 min.", "BoltzTraP2, band interpolation and Boltzmann transport (8 atoms, 10 bands, 409 irreducible k-points): 26 s on 4 vCPUs (AMD EPYC).", "BoltzTraP2, band interpolation and search for valleys (8 atoms, 10 bands, 409 irreducible k-points): 24 s on 4 vCPUs (AMD EPYC).", "Together these used 60 vCPU-minutes."]}}